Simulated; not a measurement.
{"formula": "EuRuGeSi", "space_group": "P2_1/m", "property": "magnetic ground state among collinear orders", "method": {"name": "r²SCAN", "program": "dft", "known_error": "On compounds whose moments are Eu's in our tests, it told rightly whether a magnet has a net moment or is an antiferromagnet in 40 of 65, gave a net moment to 25 of the 51 antiferromagnets, and gave moments to all 6 that have no magnetic order. Its competing phases and elements may have used any of our builds. Put on one zero, their energies agreed within 0.13 meV per atom in nine of ten, but about one magnetic run in fifty ended in another state."}, "notes": ["The moments are spins alone, and a site's is that within a sphere whose radius is about 0.4 of its atom's shortest bond.", "r²SCAN puts Eu's filled 4f levels too high, which narrows the gap of a compound of divalent Eu or closes it, and its volume can be 5% too small. It also binds trivalent Eu too weakly, by about 0.6 eV for each Eu atom beyond its usual error, in our test against measurement.", "r²SCAN can choose the wrong magnetic order in a metal."], "caution": "Some of these results are doubtful; see the notes after them.", "structure": {"cell": {"a": 4.528, "b": 4.083, "c": 8.45, "beta": 102.25}, "sites": [["Eu", "2e", 0.086, 0.25, 0.201], ["Ru", "2e", 0.3785, 0.25, 0.6062], ["Ge", "2e", 0.4578, 0.25, 0.9041], ["Si", "2e", 0.8315, 0.25, 0.5061]], "relaxed_in": "r²SCAN", "starting_structure": "a guess, made by putting other elements into another crystal's structure, and relaxing or resizing it with learned potentials"}, "values": {"magnetic_order": "antiferromagnetic", "kind_of_order_is_decided_in_this_method": true, "net_moment_μB_per_formula_unit": 0.0, "site_moments_μB": {"Eu": [6.69, -6.69]}, "list_of_orders": [{"order": "the ground state's order (spins opposed in all of the Eu–Eu pairs at 3.89 Å, all at 4.53 Å and none at 5.66 Å)", "energy_meV_per_magnetic_atom": -22}, {"order": "spins opposed in half of the Eu–Eu pairs at 3.89 Å, none at 4.53 Å and half at 5.66 Å", "energy_meV_per_magnetic_atom": -18.6}, {"order": "spins opposed in all of the Eu–Eu pairs at 3.89 Å, all at 4.53 Å and all at 5.66 Å", "energy_meV_per_magnetic_atom": -16.8}, {"order": "spins opposed in none of the Eu–Eu pairs at 3.89 Å, all at 4.53 Å and none at 5.66 Å", "energy_meV_per_magnetic_atom": -14.3}, {"order": "parallel spins", "energy_meV_per_magnetic_atom": 0}]}, "ground_state": {"method": "r²SCAN", "program": "dft", "energy_above_hull_meV_per_atom": 0}, "notes_on_the_results": {"notes": ["By their coarse meshes of k-points, the list's energies can be several meV off.", "Spins are opposed in all of the Eu–Eu pairs at 3.90 Å and in none at 4.08 Å. The spins form (101) layers 1.5 to 2.1 Å apart, two up and two down.", "This is the lowest state found from ten collinear starts. The list's distances and energies, per Eu, are from rougher runs with fewer k-points, on the structure relaxed from parallel spins. With the two compared states relaxed and with the full k-points, this state lies 22 meV per Eu below parallel spins. The list leaves out further states, from −12.1 up."]}}